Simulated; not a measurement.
{"formula": "K3InBi2", "space_group": "Ibam", "property": "spin–orbit splittings at the band edges", "method": {"name": "r²SCAN with spin–orbit coupling", "program": "dft", "known_error": "In our tests on 11 semiconductors with no atom heavier than tellurium, r²SCAN's split-off energies were typically 5% under the measured ones (in Carrier and Wei, arXiv:cond-mat/0403409), while its gaps are usually too narrow, and its spin splittings have had only one test against measurement (Sakano et al., arXiv:1205.3005)."}, "notes": ["The bands, and so the gap, were made self-consistent with spin–orbit coupling, with no atom moved.", "The crystal has an inversion, which with time reversal keeps every level twofold, so no band's spins are split.", "The remaining notes are on the crystal's structure and ground state.", "The ground state's two gaps alone don't show whether spin–orbit coupling has inverted the bands.", "Without spin–orbit coupling, the gap in r²SCAN+rVV10 of a compound of Pb, Bi or Po can be far wider than the real one, as it is in PbTe and Bi₂Te₃.", "With spin–orbit coupling a gap in r²SCAN+rVV10 is usually too narrow, unless the bands are inverted, so it needn't be nearer the real one than the gap without."], "caution": "Some of these results are doubtful; see the notes after them.", "structure": {"cell": {"a": 8.377, "b": 15.568, "c": 7.525}, "sites": [["K", "4a", 0, 0, 0.25], ["K", "8j", 0.2019, 0.3268, 0], ["In", "4b", 0.5, 0, 0.25], ["Bi", "8j", 0.2005, 0.6036, 0]], "relaxed_in": "r²SCAN+rVV10", "starting_structure": "a calculated one from the Open Quantum Materials Database"}, "values": {"r²SCAN_gap_without_the_coupling_eV": 0.66, "r²SCAN_gap_with_the_coupling_eV": 0.18, "valence_top_at": "Γ", "conduction_bottom_at": "Γ", "valence_spin_splitting_meV": 0, "valence_spin_splitting_coefficient_α_eV_Å": 0, "conduction_spin_splitting_meV": 0, "conduction_spin_splitting_coefficient_α_eV_Å": 0}, "ground_state": {"method": "r²SCAN+rVV10", "program": "dft", "energy_above_hull_meV_per_atom": 8, "magnetic_order": "none"}, "notes_on_the_results": {"notes": ["In so narrow a gap the coupling may have inverted the bands, which this calculation doesn't check.", "Without the coupling, the valence edge at Γ has three levels within 41 meV. With it, the second pair of levels there lies 46 meV lower than the first, and the third 563 meV lower. The closest fit to one threefold level has a split-off energy of 539 meV. That doesn't count as a value, since without the coupling another level lies only 31 meV beyond them, and may be among those pairs.", "Without the coupling, the conduction edge isn't a threefold level that lies clear of the other bands, so it gets no split-off energy."]}, "run_times": {"this_property": ["r²SCAN single point, 2 runs (12 atoms): 20 s (3×3×3 k-mesh) and 42 s (75 k-points) on 4 vCPUs (Intel Xeon).", "r²SCAN single point with band energies (12 atoms, 48 k-points, bands at 62 k-points): 24 s on 16 vCPUs (Intel Xeon).", "r²SCAN single point with band energies (12 atoms, 48 k-points, bands at 15 k-points): 28 s on 4 vCPUs (Intel Xeon).", "r²SCAN+SOC single point with band energies (12 atoms, 32 k-points, with a search for the band edges over many further k-points): 15 s on 16 vCPUs (AMD EPYC).", "Together these used 16 vCPU-minutes."]}}